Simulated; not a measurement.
{"formula": "PbBAsO5", "space_group": "P3_1", "property": "Seebeck coefficient against doping and temperature", "of": {"carriers": "holes"}, "method": {"name": "Boltzmann equation at a constant relaxation time, on r²SCAN's bands with spin–orbit coupling", "program": "The DFT code and BoltzTraP2 26.3.1", "known_error": "In our only tests with gaps over 1 eV in r²SCAN, on three oxides and TiCoSb, whose gaps reach 2.2 eV, it fell short of all 14 measured coefficients, typically by a third."}, "notes": ["BoltzTraP2 interpolated the bands from 212 k-points that symmetry leaves distinct, and misses further points near the edges by about 1 meV.", "Each mass is that of one parabolic band with as many holes and the same conductivity or Seebeck coefficient.", "The values without an axis are for grains of all orientations side by side.", "While one sign of carrier conducts, the coefficient depends on how the relaxation time changes with energy, and not on its length. The second set of values has scattering in proportion to the density of states, which in doped crystals missed measurements by more, nearly always falling short, and sometimes had the wrong sign.", "The highest power factor is sought among the dopings of 10¹⁷ to 10²¹ per cm³ that give the coefficient the carriers' own sign, and leave the Fermi level within 0.5 eV of the gap.", "Doping only moves the Fermi level in the static crystal's bands, which is crude at 10²¹ per cm³. Phonon drag and polarons are left out, and whether the crystal can be so doped or so heated isn't calculated.", "The remaining notes are on the crystal's structure and ground state.", "The gap in r²SCAN is typically 20 to 30% too narrow, by our tests.", "With spin–orbit coupling a gap in r²SCAN is usually too narrow, so it needn't be nearer the real one than the gap without."], "structure": {"cell": {"a": 7.157, "c": 6.932}, "sites": [["Pb", "3a", 0.0029, 0.3994, 0], ["B", "3a", 0.1064, 0.0932, 0.3545], ["As", "3a", 0.0042, 0.4066, 0.4994], ["O", "3a", 0.0533, 0.0079, 0.548], ["O", "3a", 0.1321, 0.3174, 0.3435], ["O", "3a", 0.1634, 0.5879, 0.6609], ["O", "3a", 0.337, 0.1538, 0.3082], ["O", "3a", 0.5326, 0.3954, 0.6831]], "relaxed_in": "r²SCAN", "starting_structure": "a calculated one from the Materials Project"}, "values": {"net_doping_per_cm3": [1e+18, 1e+19, 1e+20, 1e+21], "seebeck_coefficient_microvolt_per_K": {"300 K": [683, 485, 286, 89], "600 K": [734, 535, 337, 138], "900 K": [767, 569, 370, 173]}, "seebeck_coefficient_with_scattering_by_density_of_states_microvolt_per_K": {"300 K": [674, 476, 279, 87], "600 K": [723, 525, 326, 124], "900 K": [748, 550, 351, 149]}, "seebeck_coefficient_by_axis_microvolt_per_K": {"a": {"300 K": [686, 487, 288, 90], "600 K": [742, 544, 345, 151], "900 K": [786, 588, 390, 196]}, "c": {"300 K": [682, 484, 285, 88], "600 K": [729, 530, 332, 130], "900 K": [755, 556, 357, 156]}}, "conductivity_over_relaxation_time_1e18_per_ohm_m_s": {"300 K": [0.0097, 0.097, 0.97, 8.8], "600 K": [0.0083, 0.083, 0.82, 7.4], "900 K": [0.0069, 0.069, 0.68, 6.2]}, "conductivity_over_relaxation_time_by_axis_1e18_per_ohm_m_s": {"a": {"300 K": [0.0053, 0.053, 0.53, 4.9], "600 K": [0.0047, 0.047, 0.47, 4.3], "900 K": [0.0041, 0.041, 0.41, 3.9]}, "c": {"300 K": [0.019, 0.19, 1.8, 16], "600 K": [0.016, 0.16, 1.5, 14], "900 K": [0.012, 0.12, 1.2, 11]}}, "fermi_level_below_the_valence_band_top_eV": {"300 K": [-0.15, -0.09, -0.03, 0.06], "600 K": [-0.34, -0.22, -0.1, 0.04], "900 K": [-0.56, -0.38, -0.2, 0.01]}, "conductivity_mass_in_electron_masses": {"300 K": [2.9, 2.9, 2.9, 3.2], "600 K": [3.4, 3.4, 3.4, 3.8], "900 K": [4.1, 4.1, 4.1, 4.6]}, "seebeck_mass_in_electron_masses": {"300 K": [4.4, 4.3, 4.2, 3.1], "600 K": [3.2, 3.2, 3.2, 2.7], "900 K": [2.8, 2.8, 2.8, 2.5]}, "highest_power_factor_over_relaxation_time_1e10_W_per_m_K2_s": {"300 K": 10, "600 K": 15, "900 K": 19}, "doping_at_that_power_factor_per_cm3": {"300 K": 3e+20, "600 K": 6e+20, "900 K": 9e+20}, "seebeck_coefficient_at_that_power_factor_microvolt_per_K": {"300 K": 180, "600 K": 184, "900 K": 186}, "gap_of_these_bands_eV": 3.98}, "ground_state": {"method": "r²SCAN", "program": "dft", "energy_above_hull_meV_per_atom": 3, "magnetic_order": "none"}, "notes_on_the_results": {"notes": ["The bands have a gap of 3.98 eV, against a gap of 4.29 eV without spin–orbit coupling.", "Within 0.3 eV of their top, the valence bands have maxima at M (one valley) and at a point near k = (0.23, 0.1, 0.03) (one valley, 0.26 eV lower). Here k is in the reciprocal axes of the conventional cell. Valleys with a barrier of under 15 meV between them count as one."]}, "run_times": {"this_property": ["r²SCAN+SOC single point with band energies, 3 runs (24 atoms, 4×4×4 k-mesh): from 50 s (bands at 28 k-points) to 2.2 min (bands at 163 k-points) on 16 vCPUs (Intel Xeon), summing to 4.7 min.", "BoltzTraP2, band interpolation and Boltzmann transport (24 atoms, 24 bands, 212 irreducible k-points): 8 s on 4 vCPUs (AMD EPYC).", "BoltzTraP2, band interpolation and search for valleys (24 atoms, 24 bands, 212 irreducible k-points): 3 s on 4 vCPUs (AMD EPYC).", "Together these used 75 vCPU-minutes."]}}